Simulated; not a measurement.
{"formula": "Zr2Pd3Ag", "space_group": "P4mm", "property": "optical response and colour of a metal", "method": {"name": "r²SCAN", "program": "dft", "known_error": "In our tests on 21 metals, its reflectance near 633 nm missed the measured one by 4 percentage points in the median, but by 19 to 28 in copper, TiN and AuAl₂, and in an earlier test by 38 in VN."}, "notes": ["The spectrum is that of independent particles, without local fields or spin–orbit coupling. The free electrons' damping isn't calculated, but taken as 0.1 eV. The transitions between bands are smeared by 0.1 eV, and their lifetimes, which would smooth peaks and dips, are left out.", "A reflectance is a flat surface's at normal incidence, and the colour is that of its mirror reflection in daylight. They and ε are means over polarisations. The film is free-standing and has that mean ε, and the sunlight is AM1.5G. The sphere is far smaller than the wavelength, and a value for a range is a mean over photon energy. The dip is the lowest clear local minimum from 390 to 750 nm, and its place is only rough.", "The lowest plasmon is taken as the first energy at which ε₁ rises through zero with an ε₂ under 2, or under 5 if that zero is sharp. The strongest peak of energy loss can lie far higher. Over 8 eV ε₁ often grazes zero, so the plasmon can be many eV wide, and another zero could have counted. Its energy hasn't been tested against measurement."], "values": {"unscreened_plasma_energy_of_free_electrons_eV": 4.1, "least_unscreened_plasma_energy_over_polarisations_eV": 3.51, "polarisation_of_plasmon_and_onset": "across c", "lowest_plasmon_eV": 10.98, "interband_onset_eV": null, "reflectance_percent": {"450 nm": 42, "550 nm": 43, "633 nm": 39, "650 nm": 38}, "permittivity_at_633_nm": {"ε1": 11, "ε2": 11}, "dip_in_reflectance": {"wavelength_nm": 700, "reflectance_percent": 36}, "interband_ε2": {"0.5 eV": 32, "0.75 eV": 23, "1 eV": 23, "1.25 eV": 14, "1.5 eV": 10, "2 eV": 12, "3 eV": 16, "5 eV": 11}, "colour_CIELAB": {"L*": 71, "a*": -4, "b*": 0, "C*": 4}, "sunlight_absorbed_by_an_opaque_piece_percent": 52, "daylight_through_a_10_nm_film_percent": 29, "width_of_hyperbolic_range_eV": 0.0, "absorption_of_a_small_sphere_in_water_um2_per_um3": {"400 to 700 nm": 10, "700 to 1350 nm": 8.4}, "mean_interband_ε2_from_800_to_2500_nm": 20}, "structure": {"cell": {"a": 3.48, "c": 8.705}, "sites": [["Zr", "1a", 0, 0, 0], ["Zr", "1b", 0.5, 0.5, 0.4818], ["Pd", "1a", 0, 0, 0.3245], ["Pd", "1a", 0, 0, 0.6506], ["Pd", "1b", 0.5, 0.5, 0.1465], ["Ag", "1b", 0.5, 0.5, 0.8165]], "relaxed_in": "r²SCAN", "starting_structure": "a calculated one from the Open Quantum Materials Database"}, "ground_state": {"method": "r²SCAN", "program": "dft", "energy_above_hull_meV_per_atom": 0, "magnetic_order": "none"}, "notes_on_the_results": {"notes": ["The free electrons' plasma energy is 4.10 eV (4.4 across c and 3.5 along c). The plasmon is given for light polarised across c, where the crystal conducts best. That polarisation's ε₁ first rises through zero at 1.62 eV, but with an ε₂ of 9.8 that is too damped to count as a plasmon. The lowest zero that is sharp, or has little loss, is the plasmon at 10.98 eV.", "Up to 8 eV, the mean ε₂ of the transitions between bands has a local peak of 17 at 4.4 eV. For light polarised across c, the ε₂ of the transitions between bands is already over 1 at 0.3 eV, the lowest energy that is looked at, so no onset is given. A clear window, in which it stays under 1 just above the plasmon, is looked for only where the plasmon lies under 5 eV.", "At 633 nm, depending on the polarisation, it reflects 36% across c and 45% along c, a contrast of 9 points.", "Between 0.5 and 5 eV, a small sphere of it in water absorbs with its most prominent peak at 1.62 eV, where its cross-section for each volume is 12 μm² per μm³ and ε is −0.07 + 9.9i for the polarisation that absorbs most. By 5 eV that cross-section has risen further, to 45. The sphere's plasmon needs ε₁ near −3.5 and a small ε₂.", "From 1.11 eV to 1.62 eV, ε₁ is negative for one polarisation and positive for another, and that is the widest of several such stretches. But to count as hyperbolic it has to be larger in size than ε₂ in both, and no such range is 0.05 eV wide. Within that stretch it comes nearest at 1.21 eV, where ε is −8.3 + 20i across c and 3.9 + 9.1i along c."]}, "run_times": {"this_property": ["r²SCAN single point with independent-particle optics (6 atoms, 588 k-points, 147-point k-mesh for the optics, 107 bands, k·p interpolation between the k-points): 64 s on 4 vCPUs (AMD EPYC)."]}}